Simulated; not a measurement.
{"formula": "Ba5Se4S", "space_group": "Immm", "property": "point defect", "of": {"defect": "Se vacancy", "site": ["Se", "4j", 0.5, 0, 0.3016]}, "method": {"name": "DD-RSH-CAM supercell at one k-point, with the atoms held where r²SCAN+rVV10 left them after a search in PBEsol, and corrected for its size", "program": "VASP 6.6.1, with our DFT code for the band gap and the permittivities, and pydefect 0.10.1 for the correction", "known_error": "Seven anion vacancies' levels were 0.2 eV from measured ones on average."}, "notes": ["The remaining notes are on the crystal's structure and ground state.", "The gap in r²SCAN+rVV10 is typically 20 to 30% too narrow, by our tests."], "caution": "Some of these results are doubtful; see the notes after them.", "values": {"host_band_gap_eV": 3.49, "stable_charges": [2, 1, 0], "further_charges_may_be_stable": true, "transition_levels": [{"charges": "+2/+1", "above_valence_band_eV": 2.16, "below_conduction_band_eV": 1.33}, {"charges": "+1/0", "above_valence_band_eV": 3.24, "below_conduction_band_eV": 0.25}]}, "structure": {"cell": {"a": 4.64, "b": 6.57, "c": 23.216}, "sites": [["Ba", "2a", 0, 0, 0], ["Ba", "4i", 0, 0, 0.2007], ["Ba", "4i", 0, 0, 0.4036], ["Se", "4j", 0.5, 0, 0.0996], ["Se", "4j", 0.5, 0, 0.3016], ["S", "2d", 0.5, 0, 0.5]], "relaxed_in": "r²SCAN+rVV10", "starting_structure": "a calculated one from the Alexandria database"}, "ground_state": {"method": "r²SCAN+rVV10", "program": "our DFT code", "energy_above_hull_meV_per_atom": 4, "magnetic_order": "none"}, "notes_on_the_results": {"notes": ["Charges from +2 to 0 were calculated, in a supercell of 50 atoms whose images lie 11.4 Å apart. There, at one mean-value k-point, away from Γ, VASP relaxed six defect structures with PBEsol, and then, with r²SCAN+rVV10, the best at each charge that the defect held. A relaxation stops, often at its first step in the second functional, once it is predicted to gain under 4 meV more in the first or 8 meV in the second, and that gain is counted. One that runs out of steps may have up to 50 meV left. The size correction (after Kumagai and Oba) uses a static permittivity of 12.1 to 12.5 by axis. Of two sites it is on the one that is lowest at a charge of +2, by 0.12 eV in PBEsol. Its other charges were started only there, and on another site its levels may differ.", "VASP then ran DD-RSH-CAM on three of the defect's structures and on the perfect cell, with the atoms held. Those are the states that were stable in r²SCAN or might become so, and the hybrid hasn't tested any other charge. The valence-band top is the perfect cell's highest level, moved by r²SCAN's step from its k-point to the true top, and the gap of 3.5 eV is DD-RSH-CAM's by our DFT code. DD-RSH-CAM's share of exact exchange falls from 100% at short range to 21% at long range, which is the inverse of the crystal's electronic permittivity, and is half way between at 0.4 Å.", "As the Fermi level rises through the gap, the defect's charge goes from +2 to +1, then 0. (+2/+1) lies 2.16 eV above the valence-band top and 1.33 eV below the conduction-band bottom. (+1/0) lies 3.24 eV above the valence-band top and 0.25 eV below the conduction-band bottom. No negative state was found to be stable in the gap.", "Counting from the valence-band top, the study from r²SCAN+rVV10's energies, in HSE06's gap of 2.8 eV, has (+2/+1) at 1.55 eV; (+1/0) at 2.77 eV. That puts (+2/+1) 1.29 eV and (+1/0) 0.07 eV below HSE06's conduction-band bottom.", "At a charge of +2, its 6 nearest Ba (at first 3.29 to 3.31 Å away) move about 0.2 Å outwards. At a charge of +1, with one unpaired electron and 77% of the atoms' spin on six Ba, its 6 nearest Ba (at first 3.29 to 3.31 Å away) move about 0.05 Å outwards. At a charge of 0, its 6 nearest Ba (at first 3.29 to 3.31 Å away) move by under 0.05 Å on average.", "No run was made at a negative charge, since the search stops where PBEsol shows no level of the defect's own for more electrons, so such a state isn't ruled out."]}, "run_times": {"this_property": ["Our DFT code, r²SCAN DFPT permittivity and Born charges with their ground state (10 atoms, 40 k-points, further k-points of its own for the field's response): 21 s on 16 vCPUs (AMD EPYC).", "Our DFT code, RPA@r²SCAN dielectric matrix at one q-point with its ground state (10 atoms, 4 k-points, 1,476 empty bands, 150 eV screening cutoff): 65 s on 16 vCPUs (Intel Xeon).", "Our DFT code, DD-RSH-CAM single point (10 atoms, 25 k-points): 52 s on 16 vCPUs (Intel Xeon).", "Our DFT code, DD-RSH-CAM's screened stand-in single point with band energies (10 atoms, 25 k-points, bands at 4 k-points): 2.1 min on 16 vCPUs (Intel Xeon).", "Our DFT code, r²SCAN single point, 2 runs (10 atoms): 9 s (25 k-points) and 16 s (120 k-points) on 4 vCPUs (AMD EPYC).", "Our DFT code, r²SCAN single point with band energies, 2 runs (10 atoms, 25 k-points): 10 s (bands at 13 k-points) and 20 s (bands at 59 k-points) on 4 vCPUs (AMD EPYC).", "Our DFT code, HSE06 single point with band energies (10 atoms, 25 k-points, bands at 4 k-points): 1.9 min on 16 vCPUs (Intel Xeon).", "Our DFT code, r²SCAN single point with band energies (10 atoms, 64 k-points, bands at 4 k-points): 31 s on 4 vCPUs (Intel Xeon).", "Our DFT code, r²SCAN DFPT Γ-point phonons, permittivity and Born charges with their ground state (10 atoms, 40 k-points, further k-points of its own for the field's response): 61 s on 16 vCPUs (Intel Xeon).", "pydefect, finite-size charge corrections, 8 runs: 2 to 3 s each on 4 vCPUs, summing to 20 s.", "Its runs, timed or not, include those on the perfect crystal, and the semilocal search for the defect's structures."]}}